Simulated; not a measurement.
{"formula": "Ag2Cl13", "space_group": "P-1", "property": "electric field gradients and quadrupole couplings", "method": {"name": "r²SCAN+rVV10", "program": "dft", "known_error": "In our tests on 74 crystals, none a known magnet or with a U, 83 quadrupole couplings lay typically 10% from the measured ones, but small ones can be far off, and in four salts with nearly degenerate d orbitals Fe's Mössbauer splittings were mostly 1.6 to 3 times too large."}, "notes": ["The gradients are for atoms at rest. Vzz is the tensor's principal value of largest size. A coupling is the size of eQVzz/h, for the isotope's tabulated quadrupole moment Q (Stone, IAEA, INDC(NDS)-0833, 2021). A site's number counts its element's sites in the structure's order.", "The gradients are those of the magnetic state, whose order, uneven filling of the orbitals or slight distortion can give a site a gradient or an asymmetry that the structure's symmetry forbids. Where it makes a site's atoms differ, the largest is given. An NQR line leaves out the hyperfine field of that order, which would split it.", "The remaining notes are on the crystal's structure and ground state.", "DFT overbinds the Cl₃⁻ ion. In our test of the free ion, Cl⁻ and Cl₂ bind by 1.07 eV in CCSD(T), but by 1.50 in r²SCAN and 1.29 in HSE06. So a crystal that holds it can seem more stable than it is, by about that difference for each ion. In our tests on three salts of Br₃⁻ and I₃⁻, which are measured from the solid halogens, r²SCAN and HSE06 differed by under 0.1 eV, against 0.6 to 0.7 for those of F₃⁻.", "Without a U, r²SCAN+rVV10 can turn an insulating oxide or halide with moments into a metal.", "r²SCAN+rVV10 can give a metal moments that are too large, or that the real one lacks, and can choose the wrong order."], "caution": "Some of these results are doubtful; see the notes after them.", "structure": {"cell": {"a": 6.791, "b": 7.637, "c": 7.701, "alpha": 96.04, "beta": 90.6, "gamma": 82.51}, "sites": [["Ag", "2i", 0.1095, 0.2773, 0.9524], ["Cl", "1a", 0, 0, 0], ["Cl", "2i", 0.1311, 0.8394, 0.3548], ["Cl", "2i", 0.1482, 0.7191, 0.5744], ["Cl", "2i", 0.1967, 0.5725, 0.9163], ["Cl", "2i", 0.3627, 0.2566, 0.5099], ["Cl", "2i", 0.4042, 0.1364, 0.8217], ["Cl", "2i", 0.3464, 0.3553, 0.2711]], "relaxed_in": "r²SCAN+rVV10", "starting_structure": "a calculated one from the Open Quantum Materials Database"}, "values": {"sites": {"Ag": {"Vzz_1e21_V_per_m2": -5.51, "asymmetry": 0.39}, "Cl1": {"Vzz_1e21_V_per_m2": 31.9, "asymmetry": 0.17, "Vzz_axis": "towards a neighbouring Ag", "isotope": "35Cl", "quadrupole_coupling_size_MHz": 63.0, "highest_NQR_line_MHz": 31.6}, "Cl2": {"Vzz_1e21_V_per_m2": 51.3, "asymmetry": 0.11, "Vzz_axis": "towards a neighbouring Cl", "isotope": "35Cl", "quadrupole_coupling_size_MHz": 101, "highest_NQR_line_MHz": 50.8}, "Cl3": {"Vzz_1e21_V_per_m2": 56.1, "asymmetry": 0.03, "Vzz_axis": "towards a neighbouring Cl", "isotope": "35Cl", "quadrupole_coupling_size_MHz": 111, "highest_NQR_line_MHz": 55.4}, "Cl4": {"Vzz_1e21_V_per_m2": -15.5, "asymmetry": 0.28, "Vzz_axis": "at 90° to its shortest bond (to Ag)", "isotope": "35Cl", "quadrupole_coupling_size_MHz": 30.7, "highest_NQR_line_MHz": 15.5}, "Cl5": {"Vzz_1e21_V_per_m2": 57.0, "asymmetry": 0.01, "Vzz_axis": "towards a neighbouring Cl", "isotope": "35Cl", "quadrupole_coupling_size_MHz": 113, "highest_NQR_line_MHz": 56.3}, "Cl6": {"Vzz_1e21_V_per_m2": 23.3, "asymmetry": 0.52, "Vzz_axis": "towards a neighbouring Ag", "isotope": "35Cl", "quadrupole_coupling_size_MHz": 45.9, "highest_NQR_line_MHz": 24.0}, "Cl7": {"Vzz_1e21_V_per_m2": 44.7, "asymmetry": 0.1, "Vzz_axis": "towards a neighbouring Cl", "isotope": "35Cl", "quadrupole_coupling_size_MHz": 88.4, "highest_NQR_line_MHz": 44.3}}}, "ground_state": {"method": "r²SCAN+rVV10", "program": "dft", "energy_above_hull_meV_per_atom": 61, "magnetic_order": "ferromagnetic", "kind_of_order_is_decided_in_this_method": false}, "notes_on_the_results": {"notes": ["By Löwdin's projections, Cl2's p orbital along the axis of Vzz holds 1.10 electrons, and the two across it 1.96 each on average; Cl3's p orbital along the axis of Vzz holds 1.05 electrons, and the two across it 1.97 each on average; Cl5's p orbital along the axis of Vzz holds 1.05 electrons, and the two across it 1.96 each on average. These counts move charge from anions to cations, so they compare only between sites with like neighbours, and to about 0.03 electron. In our tests such counts followed large changes of a gradient, but not always those of about 10%.", "At Ag, a coarser mesh of k-points may change the gradient by up to a quarter, or by 0.04 × 10²¹ V/m² where it is small.", "The remaining notes are on the crystal's structure and ground state.", "The crystal's relaxation moved far from the starting structure.", "The magnetic order is undecided, since a rougher run with opposed spins, which are slight within the atomic spheres, ended near or below parallel spins and wasn't followed up."]}, "run_times": {"this_property": ["r²SCAN+rVV10 single point with electric field gradients, 2 runs (15 atoms, spin-polarised): 2.3 min (240 k-points) and 4.2 min (540 k-points) on 16 vCPUs (Intel Xeon).", "r²SCAN+rVV10 single point (15 atoms, 240 k-points, spin-polarised): 2.5 min on 16 vCPUs (Intel Xeon).", "Together these used 2.4 vCPU-hours."]}}